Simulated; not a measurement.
{"formula": "LaPd6Sb3", "space_group": "P1", "property": "orbital make-up of the electronic states", "method": {"name": "r²SCAN, with Löwdin's projections of the states", "program": "our DFT code", "known_error": "In our tests on 61 crystals, our DFT code and VASP agreed within 0.05 eV on a centre and 1 point on a share nine times in ten, but another choice of orbitals often changes a share by 10 to 60% of itself, and typically moves a centre by 0.1 eV, or by 0.3 for an early metal's d and 0.7 for a metal's p."}, "notes": ["Our DFT code projects the states on free atoms' orbitals, made orthogonal by Löwdin's method, and our own script averages over energy, so counts and shares are approximate.", "A shell's centre is the mean energy of the middle 80% of its filled states, over all its element's atoms, and its marks are the means around their 10% and 90% points. Its count includes its share of the bonds, so a formally empty shell has one too.", "Energies are from the Fermi level, and states are counted down to −12 eV, or −17 for La 5d, Sb 5s and Sb 5p. A shell may have gaps between its marks, so its centre is a mean and needn't be a level. Weight in a distant band can pull a mark far out, and the centre too.", "Densities of states are of both spins, and are converged to about 5%, except beside narrow peaks and in dips. Those at the Fermi level are averaged over about 0.1 eV, so beside a steep edge they take in its tail.", "The rest of the states lies in shells that aren't named, such as most elements' outer s, or in no orbital, as between the atoms. Most metals' empty p shells aren't projected on, so their neighbours' counts and shares take in part of that weight.", "The d shell of La is wide enough to take in part of the neighbours' states, so its weight in the filled states and at the Fermi level can be too high.", "The f shell of La is empty in the free atom, so its count is mixed in from other states, and its weight in the filled states and at the Fermi level depends much on the projection.", "These states are calculated without spin–orbit coupling, which would split Sb 5p."], "values": {"filled_shells": {"La 5d": {"electrons_per_atom": 2.0, "centre_eV": -3.06, "lower_mark_eV": -7.2, "upper_mark_eV": -0.5}, "La 4f": {"electrons_per_atom": 0.2, "centre_eV": -2.38, "lower_mark_eV": -4.5, "upper_mark_eV": -0.4}, "Pd 4d": {"electrons_per_atom": 9.4, "centre_eV": -3.15, "lower_mark_eV": -4.9, "upper_mark_eV": -1.6}, "Sb 5s": {"electrons_per_atom": 1.6, "centre_eV": -9.84, "lower_mark_eV": -11.3, "upper_mark_eV": -2.6}, "Sb 5p": {"electrons_per_atom": 3.3, "centre_eV": -3.92, "lower_mark_eV": -6.1, "upper_mark_eV": -0.7}}, "states_at_the_fermi_level_per_eV_per_atom": 0.45, "mean_states_per_eV_per_atom_in_ranges_from_the_fermi_level": {"−1.5 to 0 eV": 0.53, "−0.3 to 0 eV": 0.43, "0 to 0.3 eV": 0.45, "0 to 1.5 eV": 0.42}, "shares_at_the_fermi_level_percent": {"Pd 4d": 38, "Sb 5p": 33, "La 5d": 10, "Sb 5s": 6, "La 4f": 1, "the rest": 11}, "states_at_the_fermi_level_per_eV_per_atom_of_its_element": {"La 5d": 0.44, "La 4f": 0.067, "Pd 4d": 0.28, "Sb 5s": 0.091, "Sb 5p": 0.5}}, "structure": {"cell": {"a": 5.619, "b": 5.756, "c": 7.367, "alpha": 68.57, "beta": 80.83, "gamma": 63.03}, "sites": [["La", "1a", 0, 0, 0], ["Pd", "1a", 0.0387, 0.9214, 0.6003], ["Pd", "1a", 0.1122, 0.3983, 0.6017], ["Pd", "1a", 0.4464, 0.4404, 0.2147], ["Pd", "1a", 0.5139, 0.9096, 0.1915], ["Pd", "1a", 0.5887, 0.4852, 0.5627], ["Pd", "1a", 0.7614, 0.6346, 0.895], ["Sb", "1a", 0.3411, 0.4003, 0.8927], ["Sb", "1a", 0.5423, 0.9762, 0.543], ["Sb", "1a", 0.9469, 0.3854, 0.2783]], "relaxed_in": "r²SCAN", "starting_structure": "a calculated one from the Alexandria database"}, "ground_state": {"method": "r²SCAN", "program": "our DFT code", "energy_above_hull_meV_per_atom": 121, "magnetic_order": "none"}, "notes_on_the_results": {"notes": ["Within 1.5 eV of the Fermi level the density of states, per eV and atom and averaged over about 0.1 eV, is highest (0.81) at the lower end of that range. Within 1.5 eV of the Fermi level it is lowest (0.35) at +1.05 eV."]}, "run_times": {"this_property": ["Our DFT code, r²SCAN single point with density of states (10 atoms, 280 k-points, 1,820-point k-mesh for the density of states): 2.5 min on 16 vCPUs (AMD EPYC)."]}}